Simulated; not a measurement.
{"formula": "CsRbGeO2S", "space_group": "C2/m", "property": "electric field gradients and quadrupole couplings", "method": {"name": "r²SCAN", "program": "dft", "known_error": "In our tests on 74 crystals, 83 quadrupole couplings of various elements lay typically 10% from the measured ones, and within 25% four times in five, though small ones can be far off."}, "notes": ["The gradients are for atoms at rest. Vzz is the tensor's principal value of largest size. A coupling is the size of eQVzz/h, for the isotope's tabulated quadrupole moment Q (Stone, IAEA, INDC(NDS)-0833, 2021). A site's number counts its element's sites in the structure's order.", "The remaining notes are on the crystal's structure and ground state.", "The gap in r²SCAN is typically 20 to 30% too narrow, by our tests."], "caution": "Some of these results are doubtful; see the notes after them.", "structure": {"cell": {"a": 12.363, "b": 6.571, "c": 9.297, "beta": 128.01}, "sites": [["Cs", "4i", 0.2475, 0, 0.8606], ["Rb", "4i", 0.4432, 0, 0.6326], ["Ge", "4i", 0.116, 0, 0.1723], ["O", "4g", 0, 0.1946, 0], ["O", "4i", 0.2743, 0, 0.2208], ["S", "4i", 0.1065, 0, 0.3963]], "relaxed_in": "r²SCAN", "starting_structure": "a calculated one from the Open Quantum Materials Database"}, "values": {"sites": {"Cs": {"Vzz_1e21_V_per_m2": 2.19, "asymmetry": 0.8, "isotope": "133Cs", "quadrupole_coupling_size_MHz": 0.182, "highest_NQR_line_MHz": 0.036}, "Rb": {"Vzz_1e21_V_per_m2": 7.16, "asymmetry": 0.12, "Vzz_axis": "along c", "isotope": "87Rb", "quadrupole_coupling_size_MHz": 23.1, "highest_NQR_line_MHz": 11.6}, "Ge": {"Vzz_1e21_V_per_m2": 11.9, "asymmetry": 0.84, "isotope": "73Ge", "quadrupole_coupling_size_MHz": 56.3, "highest_NQR_line_MHz": 8.82}, "O1": {"Vzz_1e21_V_per_m2": -8.65, "asymmetry": 0.9, "isotope": "17O", "quadrupole_coupling_size_MHz": 5.35, "highest_NQR_line_MHz": 1.44}, "O2": {"Vzz_1e21_V_per_m2": 9.83, "asymmetry": 0.26, "isotope": "17O", "quadrupole_coupling_size_MHz": 6.09, "highest_NQR_line_MHz": 1.8}, "S": {"Vzz_1e21_V_per_m2": 16.2, "asymmetry": 0.15, "isotope": "33S", "quadrupole_coupling_size_MHz": 27.1, "highest_NQR_line_MHz": 13.6}}}, "ground_state": {"method": "r²SCAN", "program": "dft", "energy_above_hull_meV_per_atom": 23, "magnetic_order": "none"}, "notes_on_the_results": {"notes": ["Where the asymmetry is near 1, Vzz's sign and axis say little."]}, "run_times": {"this_property": ["r²SCAN single point with electric field gradients (12 atoms, 144 k-points): 32 s on 4 vCPUs (Intel Xeon)."]}}